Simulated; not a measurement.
{"formula": "C6H6Br2Cl2CuN4", "space_group": "C2/c", "property": "orbital make-up of the electronic states", "method": {"name": "r²SCAN+rVV10, with Löwdin's projections of the states", "program": "our DFT code", "known_error": "In our tests on 61 crystals, our DFT code and VASP agreed within 0.05 eV on a centre and 1 point on a share nine times in ten, but another choice of orbitals often changes a share by 10 to 60% of itself, and typically moves a centre by 0.1 eV, or by 0.3 for an early metal's d and 0.7 for a metal's p."}, "notes": ["Our DFT code projects the states on free atoms' orbitals, made orthogonal by Löwdin's method, and our own script averages over energy, so counts and shares are approximate.", "A shell's centre is the mean energy of the middle 80% of its filled states, over all its element's atoms, and its marks are the means around their 10% and 90% points. Its count includes its share of the bonds, so a formally empty shell has one too.", "Energies are from the valence-band top, and states are counted down to −12 eV. A shell may have gaps between its marks, so its centre is a mean and needn't be a level. Weight in a distant band can pull a mark far out, and the centre too.", "The shares of the highest filled and the lowest empty state are means over any states that are degenerate with them. Those within 0.3 eV can differ, since a flatter band nearby can outweigh that state.", "The rest of the states lies in shells that aren't named, such as most elements' outer s, or in no orbital, as between the atoms. Most metals' empty p shells aren't projected on, so their neighbours' counts and shares take in part of that weight.", "These states are calculated without spin–orbit coupling, which would split Br 4p.", "The remaining notes are on the crystal's structure and ground state.", "r²SCAN binds monovalent Cu in halides too weakly against divalent Cu and the metal, by 0.3 to 0.5 eV for each Cu atom in our tests against measurement. So it makes the real CuCl, CuBr and CuI unstable, and halides with less Cu too stable.", "Without a U, the gap in r²SCAN+rVV10 of a compound with moments on an open d shell can be several times too narrow.", "r²SCAN+rVV10 can choose the wrong magnetic order, or give one to a crystal that really has none."], "caution": "Some of these results are doubtful; see the notes after them.", "structure": {"cell": {"a": 8.092, "b": 12.46, "c": 11.583, "beta": 90.01}, "sites": [["Cu", "4e", 0, 0.1349, 0.25], ["C", "8f", 0.0223, 0.2605, 0.0409], ["C", "8f", 0.1061, 0.1744, 0.5973], ["C", "8f", 0.1135, 0.1157, 0.498], ["N", "8f", 0.0202, 0.2661, 0.5706], ["N", "8f", 0.0328, 0.1708, 0.4115], ["H", "8f", 0.0105, 0.3273, 0.8751], ["H", "8f", 0.1544, 0.1594, 0.6824], ["H", "8f", 0.1711, 0.0392, 0.4827], ["Br", "8f", 0.223, 0.4312, 0.7763], ["Cl", "8f", 0.1228, 0.3598, 0.1116]], "relaxed_in": "r²SCAN+rVV10", "starting_structure": "a measured one from the Crystallography Open Database"}, "values": {"filled_shells": {"Cu 3d": {"electrons_per_atom": 9.4, "centre_eV": -2.23, "lower_mark_eV": -4.0, "upper_mark_eV": -0.8}, "C 2p": {"electrons_per_atom": 2.6, "centre_eV": -5.29, "lower_mark_eV": -10.0, "upper_mark_eV": -0.5}, "N 2p": {"electrons_per_atom": 3.7, "centre_eV": -5.99, "lower_mark_eV": -10.8, "upper_mark_eV": -1.9}, "H 1s": {"electrons_per_atom": 0.6, "centre_eV": -7.3, "lower_mark_eV": -10.8, "upper_mark_eV": -5.1}, "Br 4p": {"electrons_per_atom": 5.6, "centre_eV": -1.31, "lower_mark_eV": -3.2, "upper_mark_eV": -0.5}, "Cl 3p": {"electrons_per_atom": 5.0, "centre_eV": -3.94, "lower_mark_eV": -7.4, "upper_mark_eV": -2.2}}, "shares_within_0.3_eV_of_the_valence_band_top_percent": {"C 2p": 35, "Br 4p": 32, "Cu 3d": 14, "N 2p": 9, "Cl 3p": 7, "the rest": 4}, "shares_within_0.3_eV_of_the_conduction_band_bottom_percent": {"Cu 3d": 49, "Br 4p": 31, "N 2p": 10, "C 2p": 1, "the rest": 8}, "shares_of_the_highest_filled_state_percent": {"Br 4p": 45, "Cu 3d": 20, "C 2p": 14, "N 2p": 12, "Cl 3p": 3, "the rest": 6}, "shares_of_the_lowest_empty_state_percent": {"Cu 3d": 49, "Br 4p": 30, "N 2p": 10, "C 2p": 1, "the rest": 8}}, "ground_state": {"method": "r²SCAN+rVV10", "program": "our DFT code", "energy_above_hull_meV_per_atom": 232, "magnetic_order": "antiferromagnetic"}, "notes_on_the_results": {"notes": ["What a shell has below the lowest energy that is counted, as in the 2s bands of N, O and F, is left out, so its count can be short. That limit may run through a band here, so the marks and centres of N 2p and H 1s may depend on it.", "The remaining notes are on the crystal's structure and ground state.", "Its volume ends 7% smaller than in the measured structure from which it began. The calculation leaves out thermal and zero-point expansion."]}, "run_times": {"this_property": ["Our DFT code, r²SCAN+rVV10 single point with density of states (84 atoms, 36 k-points, 200-point k-mesh for the density of states, spin-polarised): 20 min on 16 vCPUs (Intel Xeon)."]}}